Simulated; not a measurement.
{"fragment": "Ru(cyclo[CH2CHCHCHCHCH])(C6H6)", "formula": "RuC12H13", "abbreviations": {"C6H6": "benzene, C6H6"}, "face": "Ru(10-15)", "about": "Part of a network of reactions for the thermal atomic layer deposition of Ru on itself. The slab was cut from the crystal at rev-vdW-DF2's lattice (a = 2.711, c = 4.276 Å), and is 7.2 Å thick, with its lowest 50% of atoms held. It has narrow (0001) terraces, between steps of both close-packed sorts. In rev-vdW-DF2's tests of this slab with Cl, CO and an adatom, a finer k-mesh than the energies' moved an energy of adsorption by up to 0.01 eV (0.6%), a wider cell (where the site was the same) by 0.01 eV (0.6%), and more held layers by 0.13 eV (7.0%), where the percentages are of those energies' mean size.", "method": "Plane-wave PAW DFT. rev-vdW-DF2 made the structures and vibrations, from starts that learned potentials proposed, and r²SCAN+rVV10, optB88-vdW and RPBE are single points on those structures. optB88-vdW is close kin to rev-vdW-DF2, so their agreement shows little, and RPBE has no dispersion, so it binds large fragments too weakly. A star marks what is adsorbed. Each fragment is alone in its cell on a clean face, where a film that grows is crowded and rough. Energies are electronic, with no zero-point energy unless they say so. The slab is Ru100, with its lowest 50 atoms held, in a cell of 1.69 nm² by 25 Å, with a dipole correction. Its k-mesh is 2×2 shifted for structures and 2×2 shifted for energies, which are extrapolated from a Gaussian smearing of 0.2 eV. Each energy had a search for lower electronic states. rev-vdW-DF2's also tested for a magnet, and the other methods have spin only where it found one. Free molecules and solids were relaxed in rev-vdW-DF2 too, in cells and meshes of their own, and each method has one cutoff for them and the slab. Atoms count as bonded within 1.22 times the sum of their covalent radii plus 0.1 Å, and hollows of different stacking aren't told apart. Wavenumbers are with the slab held still, so by the reduced mass the stretch of a bond to one of its atoms is too low, by up to about half where that atom is much the lighter.", "search": "The learned potential PET-MAD relaxed 112 starts, which were made by docking it at random sites. It then tried 96 changes to the lowest. Another learned potential relaxed 144 more starts. DFT relaxed 4 of the proposed structures.", "known_errors": ["Against 9 binding energies of H, O and small molecules on Ru, Rh and Ir, derived from measurements, the mean absolute error was 0.33 eV (29% of the mean size) in rev-vdW-DF2, 0.49 (43%) in r²SCAN+rVV10, 0.33 (29%) in optB88-vdW and 0.29 (25%) in RPBE. In rev-vdW-DF2, all of them were too strong. RPBE's error is mostly that of NH₃ and two alkanes, which it binds too weakly or not at all. In rev-vdW-DF2, 7 differences between them of over 0.2 eV (0.61 on average) were 25% off, and 100% had the right sign. So rev-vdW-DF2 missed our pass mark (0.2 eV and 25%, with differences under 50% off and 85% right in sign). Trends between faces are barely tested. No measured case had a halogen, a precursor or a large ligand, or was on Mo or a compound.", "In all 26 whole reactions that were checked against tabulated enthalpies (of metal halides, carbonyls and RuO₄), all four methods put the way from the gaseous precursor to the film too far uphill, by a mean 1.6 to 1.9 eV a molecule (47% to 57% of the mean size). Their spread doesn't show this error, and how it's shared among the steps is unknown.", "A random 75 early fragments were searched again, about three times as hard and from another seed. In rev-vdW-DF2 that found a state over 0.1 eV lower (3% of a mean formation energy) in 6 of them, by at most 0.8 eV. The larger ones among them had had about 50 to 65 starts on PET-MAD, where later ones have 112."], "first_starts_that_became_something_else_on_PET-MAD": {"Ru(cyclo[CH2CHCHCHCHCH])* + C6H6*": 3, "Ru(cyclo[CCHCHCH2CHCH])(C6H6)* + H*": 2, "Ru(C6H6)2* + H*": 1, "RuH(cyclo[CCH2CHCHCHCH])(C6H6)*": 1, "others": 3}, "formation_energy_eV": {"reaction": "Ru(solid) + 12 CH4(g) → Ru(cyclo[CH2CHCHCHCHCH])(C6H6)* + 17.5 H2(g)", "rev-vdW-DF2": 8.25, "r²SCAN+rVV10": 9.35, "optB88-vdW": 8.41, "RPBE": 12.78, "range": "4.53 eV, 47% of their mean size (1.10 eV without RPBE)", "signs": "agree"}, "in_rev-vdW-DF2": {"bonded": "Ru to 5 Ru; C to 1 Ru (×10)", "bonds_to_the_slab_Å": {"Ru1–Ru(s)": [2.53, 2.54, 2.62, 2.63, 2.63], "C2–Ru(s)": [2.2], "C4–Ru(s)": [2.23], "C6–Ru(s)": [2.17], "C11–Ru(s)": [2.18], "C13–Ru(s)": [2.25], "C15–Ru(s)": [2.26], "C17–Ru(s)": [2.23], "C19–Ru(s)": [2.27], "C23–Ru(s)": [2.27], "C25–Ru(s)": [2.24]}, "own_bonds_Å": {"C2–C4": 1.45, "C4–C6": 1.43, "C6–C8": 1.51, "Ru1–C11": 2.44, "C8–C11": 1.54, "Ru1–H12": 1.95, "C11–H12": 1.15, "C2–C13": 1.42, "C11–C13": 1.49, "C15–C17": 1.46, "C17–C19": 1.43, "Ru1–C21": 2.19, "C19–C21": 1.46, "C21–C23": 1.46, "C15–C25": 1.46, "C23–C25": 1.43}, "bader_charge_e": -0.73, "bader_charges_e": {"Ru1": 0.21, "C2": -0.12, "C4": -0.12, "C6": -0.12, "C8": 0.05, "C11": -0.18, "C13": -0.11, "C15": -0.11, "C17": -0.11, "C19": -0.11, "C21": -0.12, "C23": -0.11, "C25": -0.11}, "work_function_eV": {"clean": 4.87, "with_it": 4.08}, "d_band_centre_of_the_bonded_atoms_when_clean_eV": -1.44, "largest_move_of_a_slab_atom_Å": 0.19, "wavenumbers_cm-1": "77 88 89 111 123 125 160 171 200 263 305 310 315 330 343 377 445 447 464 523 526 532 553 568 605 722 725 757 777 787 799 806 825 835 854 869 873 878 906 918 922 942 980 983 1009 1059 1070 1090 1115 1119 1154 1165 1243 1268 1282 1304 1310 1349 1362 1369 1370 1392 1412 1420 1435 2459 2814 2915 2986 2993 3016 3035 3036 3042 3054 3059 3061 3061", "poses_and_their_eV_above_it_on_the_structures_mesh": [["Ru to 5 Ru; C to 1 Ru (×10)", 0.0], ["Ru to 5 Ru; C to 1 Ru (×10)", 0.33], ["Ru to 5 Ru; C to 1 Ru (×9)", 0.42]], "structure_Å": "Ru1 0.00 0.00 0.59; C2 -4.39 -1.51 2.17; H3 -5.35 -1.24 2.62; C4 -4.01 -2.91 2.10; H5 -4.79 -3.64 2.32; C6 -2.63 -3.29 2.12; H7 -2.39 -4.27 2.55; C8 -1.61 -2.20 2.34; H9 -1.55 -1.98 3.44; H10 -0.61 -2.53 2.03; C11 -2.02 -0.92 1.59; H12 -1.39 -0.04 1.96; C13 -3.42 -0.50 1.90; H14 -3.61 0.53 2.21; C15 3.63 1.92 1.42; H16 4.59 2.42 1.63; C17 3.57 0.49 1.71; H18 4.51 -0.03 1.89; C19 2.36 -0.14 2.14; H20 2.42 -1.15 2.57; C21 1.13 0.61 2.37; H22 0.50 0.28 3.21; C23 1.21 2.06 2.14; H24 0.42 2.68 2.57; C25 2.41 2.69 1.71; H26 2.52 3.76 1.87; Ru(s) -0.79 1.17 -1.50; Ru(s) 0.56 -1.31 -1.50; Ru(s) -2.05 -1.13 -0.58; Ru(s) 1.19 2.24 -0.11; Ru(s) 2.52 -0.23 -0.12; Ru(s) -4.64 -0.93 0.06; Ru(s) -3.30 -3.44 0.06; Ru(s) 3.76 2.03 -0.83"}, "notes_on_the_results": {"doubts": ["It has a ring that lies on the slab, and holds its Ru by only one carbon, so it's well on the way to splitting."]}, "run_times": ["a search for a fragment's poses with the learned potential PET-MAD (126 atoms): 1,315 s on 16 vCPUs (AMD EPYC).", "relaxations with a learned potential, and not DFT (126 atoms): 38 s on one shared H100.", "rev-vdW-DF2 relaxation of a slab, 5 runs (100 to 126 atoms): 60 to 2,196 s each on 16 vCPUs (AMD EPYC, Intel Xeon).", "rev-vdW-DF2 single point on a slab, with a search for lower electronic states, 3 runs (100 to 126 atoms): 44 to 1,000 s each on 16 vCPUs (AMD EPYC).", "r²SCAN+rVV10 single point on a slab, with a search for lower electronic states, 2 runs (100 to 126 atoms): 226 to 291 s each on 16 vCPUs (AMD EPYC).", "optB88-vdW single point on a slab, with a search for lower electronic states, 2 runs (100 to 126 atoms): 54 to 103 s each on 16 vCPUs (AMD EPYC).", "RPBE single point on a slab, with a search for lower electronic states, 2 runs (100 to 126 atoms): 59 to 121 s each on 16 vCPUs (Intel Xeon).", "rev-vdW-DF2 force constants of an adsorbate by finite differences in the DFT code, 5 runs (126 atoms): 1,035 to 2,071 s each on 16 vCPUs (AMD EPYC, Intel Xeon)."]}